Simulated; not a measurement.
{"material": "RuZn₃ on 6H-SiC(000-1)", "family": "contacts to silicon carbide", "design": {"semiconductor": "6H-SiC", "face": "(000-1)", "contact": "RuZn3"}, "name": "RuZn₃ on 6H-SiC(000-1)", "semiconductor": "6H-SiC", "semiconductor_face": "(000-1)", "contact": "RuZn3", "contact_structure": "relaxed from COD 7007706", "contact_space_group": "I4/mmm", "spin": "none, so any magnetic order is left out", "terminating_element": null, "segregated_element": null, "method": "Periodic cells of alternating semiconductor and contact, each with two interfaces and its own orientation of the contact, which takes the strain. The learned potential PET-MAD chose each cell's endings and arrangement. Our DFT code then relaxed all but the semiconductor's middle in r²SCAN (PAW, 480 eV). A barrier joins r²SCAN's Fermi level to the bulk's HSE06 band edges through the electrostatic potential in that middle, with spin–orbit coupling in the valence edge. It is the named face's, and the interface energy is the mean of that face's and the opposite one's. The interface energy is against the bulk semiconductor and the strained contact, whose strain energy is the learned potential's, at the chemical potentials given, which are in the middle of any range that is left free, and against the pure element for any added atoms. That with no reservoir has each cell at the potentials that favour it least, of those that the two crystals allow. A relaxation has settled once its forces are under 0.12 eV/Å and the next step promises under 0.03 eV, or once they are under 0.35 eV/Å and two steps have gained under 0.03 eV.", "check_against_measurements": {"summary": "This method failed its comparison with measurements on such contacts. Against 8 published barriers of cleanly laid or reacted contacts on bare 6H-SiC, it was 0.39 eV off (root mean square), and 0.18 eV too high on average. Seven more, on oxygen-covered 3C-SiC, were 0.71 eV too low. Over all 15, the difference between two contacts was 0.51 eV off, which is worse than the 0.41 eV of predicting none, and had the right sign in only 12 of 23 pairs that differ by 0.2 eV or more. Most compounds, and interface energies, are unchecked. The calculated gaps are 0.11 to 0.14 eV under the measured ones in Hara's thesis (Kyoto University). So these values are this method's, and aren't known to be a real contact's.", "properties": {}}, "notes": ["with one cell, the barrier is that of the arrangement found, and another search could give a different one", "on this polar face the barrier is rough, as the potential's slope in the semiconductor's middle is followed in a straight line to the face", "every interface is clean and at 0 K; the search lets the outer 3 to 4 Å of each crystal mix, which for a reactive metal can take up most or all of the contact, as that may be only 11 Å thick", "the search is short and can miss the lowest arrangement, and the barriers have no image lowering or band bending", "the k-mesh is shifted to leave out the zone's centre, so states at a band's very edge aren't sampled; a negative barrier means that the Fermi level lies in the band, and its size is rough", "VASP supplied the band edges' small steps from the k-mesh to the true extrema, and the spin–orbit shift", "the search could add or remove outer atoms, so the element that meets the contact needn't be the one that usually ends this face"], "electron_barrier_eV": 0.83, "hole_barrier_eV": 2.08, "hse06_band_gap_eV": 2.91, "interface_energy_J_per_m2": 1.3, "interface_energy_with_no_reservoir_J_per_m2": 1.65, "values_are": "means over the cells", "cells_without_a_result": 0, "barrier_standard_error_eV": 0.27, "barrier_standard_error_is": "from the 0.27 eV by which such a contact's cells usually scatter", "chemical_potentials_against_the_elements_eV": {"Si": -0.36, "C": -0.36, "Ru": -0.34, "Zn": -0.11}, "cells": [{"contact_face": "(001)", "contact_strains_percent": [0.7, -3.1], "area_angstrom2": 41.0, "formula": "C40Ru15Si45Zn45", "electron_barrier_eV": 0.83, "hole_barrier_eV": 2.08, "interface_energy_J_per_m2": 1.3, "rough_electron_barrier_at_the_opposite_face_eV": 1.66, "k_mesh": [6, 4, 1], "largest_force_eV_per_angstrom": 0.106, "relaxation_settled": true, "thickest_mixed_layer_angstrom": 0.0, "contact_atoms": 60, "contact_atoms_over_3.6_angstrom_from_the_semiconductors": 48, "structure_from_the_learned_potential": {"lattice_angstrom": [[4.615, 2.664, 0.0], [-6.153, 5.329, 0.0], [3.048, -1.53, 41.948]], "species": ["Ru", "Ru", "Ru", "Zn", "Zn", "Zn", "Zn", "Zn", "Zn", "Zn", "Zn", "Zn", "Si", "Si", "Si", "Si", "Si", "C", "C", "C", "C", "C", "Si", "Si", "Si", "Si", "Si", "C", "C", "C", "C", "C", "Si", "Si", "Si", "Si", "Si", "C", "C", "C", "C", "C", "Si", "Si", "Si", "Si", "Si", "C", "C", "C", "C", "C", "Si", "Si", "Si", "Si", "Si", "C", "C", "C", "C", "C", "Si", "Si", "Si", "Si", "Si", "C", "C", "C", "C", "C", "Si", "Si", "Si", "Si", "Si", "C", "C", "C", "C", "C", "Si", "Si", "Si", "Si", "Si", "C", "C", "C", "C", "C", "Si", "Si", "Si", "Si", "Si", "Ru", "Ru", "Ru", "Zn", "Zn", "Zn", "Zn", "Zn", "Zn", "Zn", "Zn", "Zn", "Zn", "Zn", "Zn", "Ru", "Ru", "Ru", "Zn", "Zn", "Zn", "Zn", "Zn", "Zn", "Ru", "Ru", "Ru", "Zn", "Zn", "Zn", "Zn", "Zn", "Zn", "Zn", "Zn", "Zn", "Zn", "Zn", "Zn", "Ru", "Ru", "Ru", "Zn", "Zn", "Zn", "Zn", "Zn", "Zn"], "cartesian_positions_angstrom": [[1.784, 1.068, -14.834], [-0.711, 5.558, -14.807], [-1.719, 1.999, -14.805], [-3.028, 4.212, -14.704], [0.57, 3.326, -14.703], [4.117, 2.417, -14.69], [0.045, 1.582, -12.823], [-4.793, 4.629, -12.822], [-1.297, 3.824, -12.812], [1.091, 5.016, -12.805], [-2.543, 6.024, -12.758], [2.373, 2.84, -12.746], [-1.551, 4.423, -10.406], [1.514, 4.439, -10.406], [-4.61, 4.451, -10.403], [3.075, 1.778, -10.405], [0.009, 1.778, -10.4], [-1.533, 6.213, -9.772], [3.073, 3.563, -9.769], [-3.084, 3.556, -9.75], [1.546, 0.895, -9.751], [-0.003, 3.548, -9.748], [-1.537, 6.218, -7.877], [3.076, 3.556, -7.876], [-3.076, 3.553, -7.869], [-4.61, 6.222, -7.87], [-0.0, 3.555, -7.868], [-1.538, 7.995, -7.256], [-3.074, 5.331, -7.248], [-1.538, 2.665, -7.247], [1.541, 2.668, -7.247], [-0.001, 5.331, -7.247], [-3.074, 5.33, -5.352], [-1.537, 2.665, -5.351], [0.001, 5.331, -5.352], [0.001, 0.001, -5.356], [1.54, 2.666, -5.352], [1.539, 0.889, -4.72], [-3.075, 3.553, -4.719], [-1.537, 6.219, -4.719], [3.078, 3.553, -4.719], [0.001, 3.554, -4.719], [1.538, 0.888, -2.831], [-3.077, 3.553, -2.831], [-1.538, 6.217, -2.831], [3.077, 3.553, -2.831], [0.0, 3.553, -2.831], [0.0, 1.776, -2.204], [-4.615, 4.441, -2.204], [-3.077, 7.105, -2.204], [1.538, 4.441, -2.204], [-1.538, 4.441, -2.204], [0.0, 1.776, -0.317], [-4.615, 4.441, -0.317], [-3.077, 7.105, -0.317], [1.538, 4.441, -0.317], [-1.538, 4.441, -0.317], [-3.077, 5.329, 0.307], [-1.538, 2.664, 0.307], [0.0, 5.329, 0.307], [0.0, 0.0, 0.307], [1.538, 2.664, 0.307], [-3.077, 5.329, 2.2], [-1.538, 2.664, 2.2], [0.0, 5.329, 2.2], [0.0, 0.0, 2.2], [1.538, 2.664, 2.2], [0.0, 1.776, 2.831], [-4.615, 4.441, 2.831], [-3.077, 7.105, 2.831], [1.538, 4.441, 2.831], [-1.538, 4.441, 2.831], [0.002, 1.773, 4.701], [-4.623, 4.431, 4.717], [-3.072, 7.098, 4.726], [1.542, 4.443, 4.701], [-1.543, 4.448, 4.722], [1.533, 0.871, 5.341], [-3.087, 3.553, 5.35], [-1.534, 6.218, 5.417], [3.081, 3.551, 5.331], [0.003, 3.558, 5.31], [0.012, 3.548, 7.17], [3.07, 3.558, 7.203], [-4.634, 6.202, 7.215], [-3.086, 3.541, 7.229], [-1.52, 6.226, 7.346], [1.552, 2.638, 7.775], [-1.543, 2.692, 7.777], [-3.096, 5.321, 7.879], [0.042, 5.287, 7.939], [-0.033, 0.045, 7.954], [1.323, 2.546, 9.618], [-1.308, 2.796, 9.618], [-3.101, 5.31, 9.716], [0.203, 4.715, 9.793], [-0.177, 0.645, 9.798], [2.312, 4.004, 11.132], [-1.666, 4.53, 11.278], [-4.476, 6.14, 11.301], [-2.044, 7.119, 11.631], [-4.099, 3.546, 11.644], [0.006, 2.674, 11.965], [-3.064, 5.344, 13.532], [-1.952, 3.057, 13.552], [1.969, 2.302, 13.555], [0.416, 4.44, 13.624], [-0.4, 0.915, 13.626], [-0.758, 6.68, 13.746], [-1.388, 4.838, 15.515], [2.314, 4.009, 15.502], [-4.743, 5.85, 15.516], [0.006, 2.677, 15.637], [-2.451, 7.191, 15.663], [-3.678, 3.497, 15.661], [-3.064, 5.344, 17.479], [0.499, 4.432, 17.508], [-0.477, 0.924, 17.509], [-0.755, 6.677, 17.526], [-1.802, 3.107, 17.484], [1.824, 2.252, 17.484], [-2.56, 7.118, 19.328], [-3.567, 3.568, 19.329], [0.01, 2.677, 19.344], [-1.269, 4.9, 19.498], [2.317, 4.009, 19.5], [-4.859, 5.786, 19.498], [-3.064, 5.346, 21.392], [0.526, 4.461, 21.395], [-0.511, 0.898, 21.394], [-0.757, 6.678, 21.392], [-1.782, 3.128, 21.396], [1.799, 2.232, 21.395], [-2.559, 7.114, 23.287], [-3.569, 3.572, 23.285], [0.006, 2.675, 23.286], [-1.255, 4.908, 23.452], [2.313, 4.003, 23.453], [-4.871, 5.783, 23.452], [1.809, 2.238, 25.29], [-0.756, 6.674, 25.298], [-1.786, 3.116, 25.272], [-0.494, 0.902, 25.294], [-3.069, 5.344, 25.272], [0.524, 4.455, 25.296]]}, "structure_relaxed_in_r2scan": {"lattice_angstrom": [[4.615, 2.664, 0.0], [-6.153, 5.329, 0.0], [3.047, -1.523, 41.94]], "species": ["Ru", "Ru", "Ru", "Zn", "Zn", "Zn", "Zn", "Zn", "Zn", "Zn", "Zn", "Zn", "Si", "Si", "Si", "Si", "Si", "C", "C", "C", "C", "C", "Si", "Si", "Si", "Si", "Si", "C", "C", "C", "C", "C", "Si", "Si", "Si", "Si", "Si", "C", "C", "C", "C", "C", "Si", "Si", "Si", "Si", "Si", "C", "C", "C", "C", "C", "Si", "Si", "Si", "Si", "Si", "C", "C", "C", "C", "C", "Si", "Si", "Si", "Si", "Si", "C", "C", "C", "C", "C", "Si", "Si", "Si", "Si", "Si", "C", "C", "C", "C", "C", "Si", "Si", "Si", "Si", "Si", "C", "C", "C", "C", "C", "Si", "Si", "Si", "Si", "Si", "Ru", "Ru", "Ru", "Zn", "Zn", "Zn", "Zn", "Zn", "Zn", "Zn", "Zn", "Zn", "Zn", "Zn", "Zn", "Ru", "Ru", "Ru", "Zn", "Zn", "Zn", "Zn", "Zn", "Zn", "Ru", "Ru", "Ru", "Zn", "Zn", "Zn", "Zn", "Zn", "Zn", "Zn", "Zn", "Zn", "Zn", "Zn", "Zn", "Ru", "Ru", "Ru", "Zn", "Zn", "Zn", "Zn", "Zn", "Zn"], "cartesian_positions_angstrom": [[1.92, 1.148, -14.846], [-0.773, 5.502, -14.781], [-1.801, 1.951, -14.782], [-3.079, 4.18, -14.69], [0.508, 3.286, -14.689], [4.232, 2.473, -14.684], [0.064, 1.578, -12.83], [-4.78, 4.632, -12.831], [-1.33, 3.802, -12.788], [1.056, 4.99, -12.78], [-2.539, 6.034, -12.782], [2.385, 2.834, -12.783], [-1.545, 4.403, -10.399], [1.496, 4.459, -10.398], [-4.6, 4.456, -10.411], [3.075, 1.774, -10.412], [0.018, 1.785, -10.413], [-1.53, 6.21, -9.786], [3.069, 3.566, -9.792], [-3.086, 3.56, -9.73], [1.546, 0.896, -9.749], [-0.002, 3.544, -9.73], [-1.535, 6.215, -7.885], [3.074, 3.558, -7.887], [-3.08, 3.557, -7.86], [-4.61, 6.222, -7.873], [-0.0, 3.55, -7.86], [-1.539, 7.996, -7.257], [-3.073, 5.334, -7.238], [-1.54, 2.663, -7.238], [1.543, 2.668, -7.238], [-0.003, 5.33, -7.237], [-3.075, 5.331, -5.351], [-1.538, 2.662, -5.351], [-0.003, 5.331, -5.351], [0.0, 0.001, -5.358], [1.541, 2.667, -5.351], [1.538, 0.889, -4.717], [-3.077, 3.552, -4.714], [-1.539, 6.22, -4.714], [3.079, 3.552, -4.713], [-0.0, 3.553, -4.714], [1.538, 0.888, -2.831], [-3.077, 3.553, -2.831], [-1.538, 6.217, -2.831], [3.077, 3.553, -2.831], [0.0, 3.553, -2.831], [0.0, 1.776, -2.204], [-4.615, 4.441, -2.204], [-3.077, 7.105, -2.204], [1.538, 4.441, -2.204], [-1.538, 4.441, -2.204], [0.0, 1.776, -0.317], [-4.615, 4.441, -0.317], [-3.077, 7.105, -0.317], [1.538, 4.441, -0.317], [-1.538, 4.441, -0.317], [-3.077, 5.329, 0.307], [-1.538, 2.664, 0.307], [0.0, 5.329, 0.307], [0.0, 0.0, 0.307], [1.538, 2.664, 0.307], [-3.077, 5.329, 2.2], [-1.538, 2.664, 2.2], [0.0, 5.329, 2.2], [0.0, 0.0, 2.2], [1.538, 2.664, 2.2], [0.0, 1.776, 2.831], [-4.615, 4.441, 2.831], [-3.077, 7.105, 2.831], [1.538, 4.441, 2.831], [-1.538, 4.441, 2.831], [0.002, 1.773, 4.706], [-4.623, 4.433, 4.721], [-3.072, 7.098, 4.731], [1.542, 4.446, 4.706], [-1.543, 4.448, 4.727], [1.533, 0.872, 5.344], [-3.087, 3.556, 5.347], [-1.534, 6.218, 5.413], [3.079, 3.554, 5.33], [0.005, 3.556, 5.31], [0.014, 3.546, 7.172], [3.072, 3.56, 7.206], [-4.628, 6.202, 7.226], [-3.081, 3.547, 7.236], [-1.52, 6.222, 7.353], [1.554, 2.638, 7.777], [-1.54, 2.693, 7.78], [-3.094, 5.319, 7.898], [0.048, 5.284, 7.927], [-0.036, 0.044, 7.944], [1.32, 2.556, 9.63], [-1.303, 2.804, 9.63], [-3.104, 5.304, 9.76], [0.222, 4.733, 9.789], [-0.192, 0.637, 9.797], [2.324, 4.005, 11.148], [-1.612, 4.54, 11.289], [-4.53, 6.143, 11.306], [-2.092, 7.128, 11.644], [-4.057, 3.549, 11.651], [0.011, 2.685, 11.991], [-3.066, 5.344, 13.502], [-1.929, 3.073, 13.562], [1.949, 2.287, 13.565], [0.448, 4.453, 13.65], [-0.428, 0.91, 13.644], [-0.76, 6.68, 13.728], [-1.382, 4.846, 15.506], [2.319, 4.013, 15.507], [-4.752, 5.843, 15.507], [0.012, 2.68, 15.601], [-2.456, 7.185, 15.616], [-3.678, 3.505, 15.617], [-3.068, 5.342, 17.46], [0.513, 4.447, 17.502], [-0.49, 0.914, 17.506], [-0.76, 6.676, 17.528], [-1.793, 3.114, 17.466], [1.815, 2.246, 17.463], [-2.606, 7.093, 19.328], [-3.532, 3.588, 19.331], [0.018, 2.685, 19.328], [-1.244, 4.917, 19.496], [2.325, 4.014, 19.499], [-4.893, 5.768, 19.499], [-3.073, 5.34, 21.38], [0.534, 4.463, 21.383], [-0.505, 0.899, 21.38], [-0.767, 6.67, 21.381], [-1.767, 3.131, 21.382], [1.799, 2.234, 21.382], [-2.563, 7.117, 23.27], [-3.585, 3.562, 23.268], [0.028, 2.688, 23.273], [-1.288, 4.892, 23.438], [2.343, 4.027, 23.436], [-4.866, 5.78, 23.436], [1.782, 2.223, 25.274], [-0.748, 6.685, 25.259], [-1.77, 3.125, 25.289], [-0.523, 0.888, 25.284], [-3.066, 5.349, 25.286], [0.546, 4.463, 25.26]]}}], "notes_on_the_results": {"notes": ["the search could add or remove atoms at the chemical potentials given, as if from a reservoir, and the interface energy includes what that gained; had the two crystals been their only source, with pure elements left over, the same cells would give 1.65 J/m², or less if those elements reacted in turn"]}, "run_times": ["structure search with the learned potential PET-MAD (145 atoms): 893 s on 16 vCPUs (AMD EPYC).", "r²SCAN relaxation in our DFT code (145 atoms): 191 s on 16 vCPUs (Intel Xeon).", "r²SCAN single point in our DFT code (145 atoms): 808 s on 16 vCPUs (AMD EPYC)."]}